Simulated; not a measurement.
{"formula": "Ag6Ga5", "space_group": "C2/m", "property": "Bader charges", "method": {"name": "r²SCAN, with Bader's analysis of the density", "program": "our DFT code", "known_error": "In our tests on over 100 crystals, our DFT code's and VASP's mean charges of an element differed by 0.01 e in the median, and by about 0.3 e at most, in perchlorates, where our DFT code's match a calculation with all the electrons."}, "notes": ["Sites are numbered by element in the order of the structure's list, and are given only where an element's atoms differ by 0.05 e or more.", "A Bader charge is not an oxidation state: in a salt it's usually smaller, and in an alloy it also counts how the atoms share the space.", "Our own script averages the atoms' charges, and gives any maximum of the density on a bond between two like atoms of a non-metal or metalloid to those atoms.", "Electrons between the atoms, as in an electride, count as an atom's unless the density has a maximum there."], "values": {"mean_charges_e": {"Ag": -0.15, "Ga": 0.18}, "charges_of_unlike_sites_e": {"Ag1": -0.1, "Ag2": -0.17, "Ga1": 0.12, "Ga2": 0.22, "Ga3": 0.16}, "mean_basin_volumes_Å3": {"Ag": 18.7, "Ga": 16.2}}, "structure": {"cell": {"a": 7.318, "b": 10.305, "c": 5.367, "beta": 107.22}, "sites": [["Ag", "4i", 0.3268, 0, 0.795], ["Ag", "8j", 0.1813, 0.3626, 0.6879], ["Ga", "2a", 0, 0, 0], ["Ga", "4g", 0, 0.2591, 0], ["Ga", "4h", 0, 0.1304, 0.5]], "relaxed_in": "r²SCAN", "starting_structure": "a calculated one from the Alexandria database"}, "ground_state": {"method": "r²SCAN", "program": "our DFT code", "energy_above_hull_meV_per_atom": 96, "magnetic_order": "none"}, "run_times": {"this_property": ["Our DFT code, r²SCAN single point with Bader charges (11 atoms, 480 k-points): 27 s on 16 vCPUs (Intel Xeon)."]}}